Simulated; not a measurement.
{"formula": "ZrAgIn", "space_group": "P6_3/mmc", "property": "plasma frequency and Fermi velocity", "method": {"name": "r²SCAN", "program": "The DFT code and BoltzTraP2 26.3.1", "known_error": "In our tests on 28 metals, its plasma frequencies missed the measured ones by 13% in the median and were mostly too high, most of all in the magnets Fe and FeSn, at 1.7 and 2.6 times the measured."}, "notes": ["BoltzTraP2 interpolated the bands from 320 irreducible k-points. The sums over the Fermi surface are at 300 K, without spin–orbit coupling. The plasma frequency is Drude's, unscreened. All electrons are taken to have one mean free path λ, which isn't calculated. Correlations that make electrons heavier are left out."], "values": {"plasma_frequency_eV": 4.41, "rms_fermi_velocity_1e5_m_per_s": 4.54, "resistivity_times_mean_free_path_1e-16_ohm_m2": 12.1, "lowest_plasma_frequency_eV": 2.74, "highest_plasma_frequency_eV": 6.58, "resistivity_times_mean_free_path_along_best_axis_1e-16_ohm_m2": 5.47, "resistivity_times_mean_free_path_along_worst_axis_1e-16_ohm_m2": 30.9}, "structure": {"cell": {"a": 4.763, "c": 6.238}, "sites": [["Zr", "2a", 0, 0, 0], ["Ag", "2c", "1/3", "2/3", 0.25], ["In", "2d", "1/3", "2/3", 0.75]], "relaxed_in": "r²SCAN", "starting_structure": "a calculated one from the Alexandria database"}, "ground_state": {"method": "r²SCAN", "program": "dft", "energy_above_hull_meV_per_atom": 50, "magnetic_order": "none"}, "notes_on_the_results": {"notes": ["The plasma frequency is 2.74 eV in the ab plane and 6.58 along c, with a root mean square of 4.41. On their own k-mesh, these sums have 0.74 states per eV and atom at the Fermi level.", "The resistivity times λ is 30.9 × 10⁻¹⁶ Ω m² in the ab plane and 5.47 along c, with a harmonic mean of 12.1.", "The remaining notes are on the crystal's structure and ground state.", "Another structure of this formula, one from Alexandria in space group Cmcm, lies 11 meV per atom below the crystal."]}, "run_times": {"this_property": ["r²SCAN single point with band energies, 2 runs (6 atoms, 448 k-points): 12 s (bands at 144 k-points) and 14 s (bands at 70 k-points) on 4 vCPUs (Intel Xeon).", "r²SCAN single point with band energies, 3 runs (6 atoms, 448 k-points, bands at 320 k-points): 5 to 12 s each on 16 vCPUs, summing to 23 s.", "BoltzTraP2, band interpolation and Boltzmann transport, 3 runs (6 atoms): from 4 s (5 bands, 70 irreducible k-points) to 5 s (6 bands, 320 irreducible k-points) on 4 vCPUs (AMD EPYC), summing to 14 s.", "Together these used 8.8 vCPU-minutes."]}}